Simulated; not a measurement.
{"material": "amorphous Al₉₀Mg₁₀ oxynitride with 50% N", "nominal_atomic_percent": {"Al": 41.67, "Mg": 4.63, "N": 26.85, "O": 26.85}, "how_its_cells_were_made": "The learned potential PET-MAD-S 1.6 cooled 6 melts of about 99 atoms (starting temperature 3100 to 3700 K) at 69 to 82 K/ps, with its pressure corrected to DFT's, to 45% of their starting temperature, and then to 300 K in a few ps. VASP, in r²SCAN+rVV10 without spin, then relaxed each glass's atoms and volume at 0 K. Springs kept the hot anions from pairing. So fast a quench leaves more disorder than a real glass has, and the composition may really crystallise or unmix.", "cell": "Number 4 of 6. One cell's values scatter about the glass's.", "atoms_in_the_cell": {"Al": 40, "Mg": 5, "N": 26, "O": 26}, "structure": {"method": "A learned potential's quench, last relaxed in r²SCAN+rVV10 by our DFT code.", "cubic_cell_side_angstrom": 10.319, "positions_angstrom": {"Al": [[2.5, 0.2, 1.32], [8.55, 1.84, 9.87], [1.85, 8.07, 3.63], [2.41, 7.81, 8.34], [8.81, 10.22, 2.39], [2.93, 5.58, 5.92], [3.72, 2.09, 6.79], [1.5, 4.76, 1.02], [5.52, 4.29, 0.46], [7.61, 5.62, 8.88], [9.13, 10.2, 7.72], [6.76, 1.83, 1.69], [0.95, 5.16, 3.63], [3.09, 2.63, 4.0], [0.9, 0.94, 4.11], [10.3, 4.31, 9.18], [6.06, 4.17, 3.38], [8.71, 4.42, 1.55], [9.26, 7.53, 2.75], [5.58, 1.41, 4.41], [1.3, 9.44, 6.52], [7.9, 4.96, 5.74], [3.01, 4.52, 8.38], [1.65, 0.7, 8.59], [3.65, 5.65, 2.91], [4.68, 6.48, 8.74], [0.52, 3.48, 5.98], [9.97, 7.47, 8.61], [2.53, 7.62, 0.73], [6.38, 8.48, 7.61], [8.67, 2.95, 7.21], [6.68, 0.82, 7.27], [0.02, 6.77, 5.67], [0.16, 9.31, 0.12], [3.22, 0.01, 4.03], [6.16, 9.1, 2.75], [4.78, 7.79, 4.63], [7.45, 9.49, 10.12], [4.91, 9.11, 10.19], [8.39, 2.34, 4.16]], "Mg": [[7.45, 8.14, 5.15], [5.56, 4.03, 6.88], [0.3, 2.2, 1.54], [4.73, 1.44, 9.37], [6.57, 6.63, 1.64]], "N": [[3.28, 6.77, 4.42], [1.66, 9.59, 4.72], [1.74, 4.4, 9.66], [0.39, 0.53, 7.21], [5.17, 5.15, 2.08], [8.0, 0.68, 0.84], [6.32, 8.6, 0.99], [6.39, 6.84, 8.33], [9.33, 3.3, 0.11], [0.64, 7.77, 7.04], [2.32, 8.81, 2.03], [6.03, 9.9, 8.79], [1.08, 0.57, 0.09], [9.39, 5.85, 8.92], [0.24, 4.27, 2.22], [3.8, 7.72, 9.77], [3.17, 6.31, 7.6], [9.62, 1.21, 3.33], [3.47, 3.92, 6.6], [3.94, 1.21, 5.22], [9.04, 3.51, 5.44], [8.17, 1.48, 8.14], [9.07, 9.04, 9.21], [0.36, 6.97, 3.82], [7.54, 3.25, 2.7], [2.37, 1.28, 2.85]], "O": [[0.02, 3.4, 7.66], [7.05, 1.56, 5.38], [2.45, 6.08, 1.64], [1.45, 2.41, 5.01], [1.13, 7.85, 9.8], [8.43, 6.15, 2.14], [8.58, 6.55, 5.64], [1.05, 5.17, 5.55], [4.9, 2.85, 3.59], [5.73, 2.53, 0.44], [6.31, 4.73, 5.06], [6.16, 7.44, 3.59], [7.1, 5.04, 0.18], [7.72, 9.5, 6.74], [5.6, 8.28, 6.06], [2.98, 1.83, 8.37], [9.75, 8.86, 1.65], [4.63, 4.7, 9.27], [2.54, 9.51, 7.85], [4.58, 9.31, 3.69], [4.0, 0.21, 0.4], [6.32, 0.62, 2.95], [8.12, 8.91, 3.43], [5.42, 2.08, 7.49], [2.63, 4.34, 3.56], [7.48, 4.33, 7.46]]}}, "density": {"method": "The volume that VASP's r²SCAN+rVV10 gave after the learned potential's quench.", "known_error": "It was 4% from the measured density (root mean square) in 45 oxide glasses and dense films.", "g_per_cm3": 2.99}, "thermal_conductivity": {"method": "Calculated by the harmonic theory of Allen and Feldman, in r²SCAN+rVV10 without spin, by our plane-wave PAW DFT code. That relaxed the cell's atoms again at its volume, to 0.003 eV/Å, and found its force constants by perturbation theory, at 500 eV and Γ. They were interpolated to 4×4×4 wavevectors, with the long-ranged forces of the Born charges. A mode's diffusivity sums its couplings to the others by the heat flux, and we gave that sum's delta function a Gaussian's standard deviation of 1.6 meV, which is four spacings of the lower half of the modes. The modes have Bose–Einstein statistics, and the structure is frozen at every temperature. Anharmonicity, the long free paths of sound waves, any electrons' heat and a film's interfaces are left out.", "known_error": "It usually reads low, and it failed its check on films. For about 55 bulk oxide glasses at room temperature, it gave a median 0.8 of the measured value, and 0.65 to 1.1 for eight in ten. About a quarter of those were measured as diffusivities, which we multiplied by our own heat capacities. For 19 oxide and nitride films the median was 0.8 too, but that range was 0.5 to 1.6, and it predicted the changes between one laboratory's films no better than assuming none. In–Zn and In–Ga–Zn oxides read 0.45 to 0.75, and no oxide of Hf or Zr could be checked. Other temperatures are nearly unchecked, and the cold values can be much lower still, as Si₃N₄'s was at 100 K.", "cautions": ["Some of these results are doubtful; see the notes after them."], "at_300_k_w_per_m_k": 1.48, "along_x_y_and_z_at_300_k_w_per_m_k": [1.5, 1.45, 1.48], "by_temperature_w_per_m_k": {"100 K": 0.572, "150 K": 0.91, "200 K": 1.16, "250 K": 1.34, "300 K": 1.48, "400 K": 1.65, "500 K": 1.74, "600 K": 1.8}, "notes_on_the_results": {"cautions": ["In this cell, halving or doubling the Gaussian changes the value at 100 K by 12%."]}}, "dielectric_response": {"method": "Perturbation theory in r²SCAN+rVV10 by our DFT code, on a shifted 2×2×2 mesh, with the ions' part from the harmonic modes at Γ. One soft mode can dominate that part in a cell.", "known_error": "These weren't themselves checked against measurements. In 356 oxide cells both constants were a median 2% above those of a method in VASP, whose static constant erred by about 25% against measured oxides. That one was 1.6 to 1.8 times too high for five of nine films with much La or Zr, and only 0.4 to 0.6 of the four highest measured constants, those of Nb₂O₅, SrTa₂O₆, LaLuO₃ and a bismuth borate.", "electronic_dielectric_constant": 3.55, "static_dielectric_constant": 9.68, "mean_born_charges_e": {"Al": 2.58, "Mg": 2.08, "N": -2.33, "O": -2.05}}, "run_times": ["r²SCAN+rVV10 relaxation, perturbation theory with a field and Allen–Feldman sums in our DFT code (97 atoms): 343 s on 16 vCPUs (AMD EPYC)."]}